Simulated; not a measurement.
{"molecule": "P(iPr)Cl2", "what": "The cross section and rate for the ionisation of dichloro(isopropyl)phosphine by electrons, with its polarisability, in the gas", "formula": "C3H7Cl2P", "ligands": {"iPr": "isopropyl"}, "about": "Each species is calculated as one molecule in vacuum, in its lowest form found. Molecules are chosen to fill series, and some have never been made.", "series": ["The ions of M(iPr)Cl2, in the gas", "The ions of PCl2X, in the gas", "The ions of P(iPr)X2, in the gas", "The ions of P(iPr)₃₋ₙClₙ, in the gas"], "method": {"structure": "The lowest form found of the neutral, a singlet, from starts that the learned potential OrbMol-v2 proposed. It was relaxed in ωB97X-D3(BJ), in PySCF.", "cross_section": "The binary-encounter-Bethe (BEB) model of Kim and Rudd (Phys. Rev. A 50, 3954), a formula with no fitted constant, on the binding and kinetic energies of Hartree–Fock orbitals from PySCF 2.15.1. Those are in def2-TZVP. The level with the largest share (95%) of the orbital that ωB97X-D3(BJ)'s ion lacks is moved to ωB97M-V's vertical ionisation energy, as is any that lies above that, and the others keep Hartree–Fock's energies, which are often too deep. The rates depend strongly on those levels, so they're rougher than the peak. It's the total over all the ions that a collision gives, but leaves out excitation followed by autoionisation. Orbitals of like energies are listed together. Atoms beyond Ne have that basis uncontracted, and SBKJC core potentials, after Huo and Kim (Chem. Phys. Lett. 319, 576). Ionisation from those cores is left out.", "on_G₀W₀'s_levels": "The same sum, on ωB97X-D3(BJ)'s orbitals in that basis, with their binding energies from PySCF's G₀W₀ (density-fitted, by analytic continuation), and with no level moved. Each estimates a band of the photoelectron spectrum, without spin–orbit coupling, though beyond about 20 eV a real band often breaks up into satellites. Levels that DFT puts deeper than 40 eV only keep DFT's energies, and are marked so. A level's make-up is Löwdin's, in the free atoms' orbitals.", "dipole_and_polarisability": "ωB97M-V without its VV10 term, in PySCF, with all electrons in x2c-TZVPPall and diffuse functions. The polarisability is the electronic part alone, from the dipole in small static fields."}, "checks_against_measurements": ["On 13 measured peak cross sections of main-group molecules (etchants, CO2 and halides of Si, Ga, Ge and Sn), BEB on Hartree–Fock's levels is off by a mean of 1.54 Å² (20.6%), and it misses the limits that were set beforehand (20% in values, 50% in their differences, and 85% of those with the right sign). Its mean signed error is -9.8%, and its largest is 3.71 Å². Its differences between related molecules are 38% off, and 10 of the 11 that are clearly not zero have the right sign. On those 13, BEB on G₀W₀'s levels is off by 22.7%, and misses the limits too. On 7 more (alcohols, oxides of nitrogen and C2H2), which are too few to judge, the two are off by 12.5% and 20.6%, or 16.1% and 19.5% with a rough value for SiMe4.", "The rates, and the cross sections away from the peak, aren't checked.", "On 240 measured photoelectron bands up to 20 eV, of 50 small closed-shell molecules with no metal (matched in order), G₀W₀ is off by a mean of 0.24 eV (1.6%) and at most 1.0 eV, which passes the limit of 3% that was set beforehand. On 58 measured first bands of closed shells, many with heavy atoms, G₀W₀ is off by a mean of 0.15 eV (1.3%) and at most 0.5 eV, which passes the limit of 3% that was set beforehand. Radicals' aren't checked.", "On 16 measured polarisabilities (of hydrides, halides, three metallocenes and OsO4), ωB97M-V is off by a mean of 0.31 Å³ (3.6%), which passes the limit of 6% that was set beforehand, as do its trends. It had no case like this one, so this counts as unchecked."], "vertical_ionisation_energy_eV": {"ωB97M-V": 9.39, "PBE0-D3(BJ)": 9.2, "r²SCAN-D4": 9.05, "B2GP-PLYP-D3(BJ)": 9.32, "CCSD(T)": 9.46}, "Hartree–Fock_orbitals_[binding_eV,kinetic_eV,electrons]": [[9.9, 23.1, 2, "moved to the ionisation energy"], [12.3, 26.2, 4], [12.8, 24.5, 2], [13.5, 28.5, 2], [13.7, 24.7, 2], [13.7, 31.7, 2], [14.3, 24.8, 2], [15.2, 24.5, 4], [16.0, 25.7, 2], [16.8, 23.8, 2], [17.5, 24.0, 2], [20.2, 23.6, 2], [23.3, 26.7, 2], [25.8, 34.9, 2], [29.3, 31.5, 2], [29.7, 15.1, 2], [31.3, 14.5, 2], [305.9, 435.9, 6]], "BEB_cross_section_Å²": {"10 eV": 0.113, "12 eV": 0.492, "15 eV": 1.97, "20 eV": 5.89, "30 eV": 11.5, "50 eV": 16.2, "70 eV": 17.1, "100 eV": 16.5, "200 eV": 12.8, "500 eV": 7.39, "1000 eV": 4.44}, "its_peak": {"eV": 72, "Å²": 17.1}, "BEB_rate_coefficient_for_Maxwellian_electrons_m³_per_s": {"kT = 2 eV": {"value": 3.4e-16, "with_the_methods'_highest_and_lowest_ionisation_energies": [3.3e-16, 4e-16]}, "kT = 3 eV": {"value": 3e-15, "with_the_methods'_highest_and_lowest_ionisation_energies": [2.9e-15, 3.2e-15]}, "kT = 5 eV": {"value": 2.1e-14, "with_the_methods'_highest_and_lowest_ionisation_energies": [2.1e-14, 2.2e-14]}, "kT = 10 eV": {"value": 1.1e-13, "with_the_methods'_highest_and_lowest_ionisation_energies": [1.1e-13, 1.2e-13]}}, "on_G₀W₀'s_levels": {"G₀W₀_levels_[binding_eV,kinetic_eV,electrons,make-up]": [[9.6, 24.1, 2, "39% P 3p, 33% Cl 3p"], [11.6, 26.4, 4, "77% Cl 3p"], [11.9, 24.8, 2, "94% Cl 3p"], [12.8, 25.8, 2, "51% Cl 3p, 24% C 2p"], [12.8, 30.4, 4, "52% C 2p, 30% H 1s"], [13.4, 25.3, 2, "40% Cl 3p, 30% C 2p"], [14.2, 26.0, 2, "52% C 2p, 31% H 1s"], [14.4, 23.7, 2, "52% Cl 3p"], [14.9, 25.4, 2, "50% C 2p"], [15.7, 24.4, 2, "54% C 2p, 20% H 1s"], [16.2, 24.1, 2, "57% C 2p, 20% H 1s"], [18.4, 25.6, 2, "23% C 2p"], [20.7, 25.7, 2, "21% C 2p, 21% C 2s"], [22.8, 35.8, 2, "48% C 2s, 33% H 1s"], [25.0, 15.2, 2, "86% Cl 3s"], [25.2, 32.5, 2, "53% C 2s"], [26.7, 14.0, 2, "57% Cl 3s, 20% P 3s"], [280.0, 435.5, 6, "99% C 1s", "DFT's"]], "BEB_cross_section_Å²": {"10 eV": 0.0714, "12 eV": 0.519, "15 eV": 2.64, "20 eV": 7.2, "30 eV": 13.5, "50 eV": 18.4, "70 eV": 19.1, "100 eV": 18.3, "200 eV": 14.1, "500 eV": 8.06, "1000 eV": 4.83}, "its_peak": {"eV": 69, "Å²": 19.1}, "BEB_rate_coefficient_for_Maxwellian_electrons_m³_per_s": {"kT = 2 eV": 4.1e-16, "kT = 3 eV": 3.6e-15, "kT = 5 eV": 2.5e-14, "kT = 10 eV": 1.3e-13}, "agreement": "Its first level, at 9.58 eV, is 2% above ωB97M-V's vertical ionisation energy. Its peak is 12% above that on Hartree–Fock's levels, and its rate at kT = 3 eV is 22% above theirs."}, "in_ωB97M-V": {"dipole_moment_D": 2.38, "mean_polarisability_Å³": 13.7}, "atoms_in_ωB97X-D3(BJ)_Å": "P 0.000 0.000 0.000; C 1.640 1.244 -1.783; C 1.505 -0.100 -1.057; C 2.800 -0.531 -0.377; H 1.932 2.039 -1.078; H 2.418 1.179 -2.559; H 0.700 1.548 -2.270; H 1.202 -0.870 -1.792; H 3.116 0.215 0.368; H 3.603 -0.624 -1.127; H 2.692 -1.500 0.130; Cl 0.704 1.175 1.534; Cl 0.047 -1.856 0.881", "run_times": ["ωB97X-D3(BJ) relaxations of a neutral species, with its vibrations, and its single points in four functionals and with spin–orbit coupling, and its ions at that structure, its Hartree–Fock orbitals and its dipole in small fields, in PySCF (13 atoms): 442 s on 8 vCPUs (AMD EPYC).", "ωB97X-D3(BJ) single points of a neutral and its cation, with the neutral's Hartree–Fock orbitals and G0W0 levels, in PySCF (13 atoms): 105 s on 4 vCPUs (AMD EPYC)."]}